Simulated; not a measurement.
{"series": "On the fivefold site of the (01-12) face of a trifluoride of corner-sharing octahedra, a metal atom takes 3 hfac in exchange for the surface's halide", "what_changes": "the compound", "about": "These values are gathered from the members' own records, and the series may have further members that aren't given here. A pair of members is compared in the methods that have both. The methods disagree on it if two put it in opposite orders, each by more than any stated margin, and it's otherwise too close to tell if one is within that margin. Signs are counted likewise. A percentage is null where the mean size is within the margin. Agreement between methods doesn't show that they're right.", "quantities": [{"quantity": "the energy to take up the last ligand from its acid, in eV", "methods_and_checks": ["A model of a step in thermal atomic layer etching. Materials and reagents are varied systematically, so this pair needn't be a known or workable etch. Each value is the energy of its equation's right side less the left, so a large positive one is a very unfavourable step. What isn't in square brackets is a gas. Each gas is the one written molecule, though some would condense or form dimers, as those of Al and Ga do strongly. Plane-wave PAW DFT, with no zero-point terms. Learned potentials proposed the structures, r²SCAN+rVV10 converged them, and any other method is a single point on those. RPBE has no dispersion term, so can put a state that dispersion binds, as it does a large adsorbed molecule, far too high. This sort missed our check against the temperatures at which chlorosilanes and TiCl₄ begin to etch fluoride powders, which tests only an order. Over 17 cases, the energy of an atom's whole removal from one flat face in r²SCAN+rVV10 put 28 of 38 like pairs (74%) in the measured order, where the mark was 75% and chance gives 50%. Those cases rest on seven slabs, and no other ligand or sort of surface was tested. With two or more ligands on the atom, one search alone can miss a far lower form. "], "members": [{"member": "AlF₃", "note": "[Al with 2 hfac] + Hhfac → [Al with 3 hfac] + HF. hfac is hexafluoroacetylacetonate. By a learned potential, the surface with 3 hfac on its Al atom and 3 F fewer is metastable by about 3.6 eV.", "r²SCAN+rVV10": 0.99, "HSE06-D3(BJ)": 1.04, "rev-vdW-DF2": 0.92, "RPBE": 1.24, "ωB97M-V": 0.97}, {"member": "CrF₃", "note": "[Cr with 2 hfac] + Hhfac → [Cr with 3 hfac] + HF. With 3 hfac, the Cr atom has moved 3.0 Å from its site, and is already partly removed. hfac is hexafluoroacetylacetonate. By a learned potential, the surface with 3 hfac on its Cr atom and 3 F fewer is metastable by about 2.0 eV. HSE06-D3(BJ) and rev-vdW-DF2 are less sure here. Its own record lists a doubt.", "r²SCAN+rVV10": 1.18, "HSE06-D3(BJ)": 0.96, "rev-vdW-DF2": 0.96, "RPBE": 1.09, "ωB97M-V": 1.31}, {"member": "FeF₃", "note": "[Fe with 2 hfac] + Hhfac → [Fe with 3 hfac] + HF. hfac is hexafluoroacetylacetonate. By a learned potential, the surface with 2 hfac on its Fe atom and 2 F fewer is metastable by about 1.4 eV. HSE06-D3(BJ) is less sure here. Its own record lists a doubt.", "r²SCAN+rVV10": 0.82, "rev-vdW-DF2": 0.8, "ωB97M-V": 0.87}, {"member": "GaF₃", "note": "[Ga with 2 hfac] + Hhfac → [Ga with 3 hfac] + HF. hfac is hexafluoroacetylacetonate. By a learned potential, the surface with 3 hfac on its Ga atom and 3 F fewer is metastable by about 2.7 eV. Its own record lists a doubt.", "r²SCAN+rVV10": 0.67, "HSE06-D3(BJ)": 0.86, "rev-vdW-DF2": 0.78, "RPBE": 1.49, "ωB97M-V": 0.69}]}, {"quantity": "the energy for the atom to leave with its ligands, in eV", "methods_and_checks": ["A model of a step in thermal atomic layer etching. Materials and reagents are varied systematically, so this pair needn't be a known or workable etch. Each value is the energy of its equation's right side less the left, so a large positive one is a very unfavourable step. What isn't in square brackets is a gas. Each gas is the one written molecule, though some would condense or form dimers, as those of Al and Ga do strongly. Plane-wave PAW DFT, with no zero-point terms. Learned potentials proposed the structures, r²SCAN+rVV10 converged them, and any other method is a single point on those. RPBE has no dispersion term, so can put a state that dispersion binds, as it does a large adsorbed molecule, far too high. This sort missed our check against the temperatures at which chlorosilanes and TiCl₄ begin to etch fluoride powders, which tests only an order. Over 17 cases, the energy of an atom's whole removal from one flat face in r²SCAN+rVV10 put 28 of 38 like pairs (74%) in the measured order, where the mark was 75% and chance gives 50%. Those cases rest on seven slabs, and no other ligand or sort of surface was tested. With two or more ligands on the atom, one search alone can miss a far lower form. "], "members": [{"member": "AlF₃", "note": "[Al with 3 hfac] → [vacancy] + Al(hfac)₃. By a learned potential, the surface with 3 hfac on its Al atom and 3 F fewer is metastable by about 3.6 eV. In r²SCAN+rVV10 the vacancy can heal by 0.7 eV.", "r²SCAN+rVV10": 3.52, "HSE06-D3(BJ)": 2.35, "rev-vdW-DF2": 2.26, "RPBE": -1.88, "ωB97M-V": 3.27}, {"member": "CrF₃", "note": "[Cr with 3 hfac] → [vacancy] + Cr(hfac)₃. With 3 hfac, the Cr atom has moved 3.0 Å from its site, and is already partly removed. By a learned potential, the surface with 3 hfac on its Cr atom and 3 F fewer is metastable by about 2.0 eV. In r²SCAN+rVV10 the vacancy can heal by 1.5 eV. HSE06-D3(BJ) and rev-vdW-DF2 are less sure here. Its own record lists a doubt. ", "r²SCAN+rVV10": 3.59, "HSE06-D3(BJ)": 2.76, "rev-vdW-DF2": 2.39, "RPBE": -1.31}, {"member": "FeF₃", "note": "[Fe with 3 hfac] → [vacancy] + Fe(hfac)₃. In r²SCAN+rVV10 another spin of Fe(hfac)₃ lies within 0.3 eV, which the other methods didn't calculate and may prefer. In r²SCAN+rVV10 the vacancy can heal by 0.5 eV. HSE06-D3(BJ) is less sure here. Its own record lists a doubt.", "r²SCAN+rVV10": 2.91, "rev-vdW-DF2": 1.72, "ωB97M-V": 2.79}, {"member": "GaF₃", "note": "[Ga with 3 hfac] → [vacancy] + Ga(hfac)₃. By a learned potential, the surface with 3 hfac on its Ga atom and 3 F fewer is metastable by about 2.7 eV. In r²SCAN+rVV10 the vacancy can heal by 1.1 eV. Its own record lists a doubt.", "r²SCAN+rVV10": 2.9, "HSE06-D3(BJ)": 1.75, "rev-vdW-DF2": 1.49, "RPBE": -2.5, "ωB97M-V": 2.76}]}, {"quantity": "the energy of the whole removal from this site, in eV", "methods_and_checks": ["A model of a step in thermal atomic layer etching. Materials and reagents are varied systematically, so this pair needn't be a known or workable etch. Each value is the energy of its equation's right side less the left, so a large positive one is a very unfavourable step. What isn't in square brackets is a gas. Each gas is the one written molecule, though some would condense or form dimers, as those of Al and Ga do strongly. Plane-wave PAW DFT, with no zero-point terms. Learned potentials proposed the structures, r²SCAN+rVV10 converged them, and any other method is a single point on those. RPBE has no dispersion term, so can put a state that dispersion binds, as it does a large adsorbed molecule, far too high. This sort missed our check against the temperatures at which chlorosilanes and TiCl₄ begin to etch fluoride powders, which tests only an order. Over 17 cases, the energy of an atom's whole removal from one flat face in r²SCAN+rVV10 put 28 of 38 like pairs (74%) in the measured order, where the mark was 75% and chance gives 50%. Those cases rest on seven slabs, and no other ligand or sort of surface was tested. With two or more ligands on the atom, one search alone can miss a far lower form. "], "members": [{"member": "AlF₃", "note": "[surface] + 3 Hhfac → [vacancy] + Al(hfac)₃ + 3 HF. In r²SCAN+rVV10 the vacancy can heal by 0.7 eV.", "r²SCAN+rVV10": 4.14, "HSE06-D3(BJ)": 3.77, "rev-vdW-DF2": 3.54, "RPBE": 2.78, "ωB97M-V": 3.88}, {"member": "CrF₃", "note": "[surface] + 3 Hhfac → [vacancy] + Cr(hfac)₃ + 3 HF. In r²SCAN+rVV10 the vacancy can heal by 1.5 eV. HSE06-D3(BJ) and rev-vdW-DF2 are less sure here. Its own record lists a doubt. ", "r²SCAN+rVV10": 3.4, "HSE06-D3(BJ)": 3.34, "rev-vdW-DF2": 2.56, "RPBE": 1.75}, {"member": "FeF₃", "note": "[surface] + 3 Hhfac → [vacancy] + Fe(hfac)₃ + 3 HF. In r²SCAN+rVV10 another spin of Fe(hfac)₃ lies within 0.3 eV, which the other methods didn't calculate and may prefer. In r²SCAN+rVV10 the vacancy can heal by 0.5 eV. HSE06-D3(BJ) is less sure here. Its own record lists a doubt.", "r²SCAN+rVV10": 3.26, "HSE06-D3(BJ)": 2.92, "rev-vdW-DF2": 2.65, "RPBE": 2.11, "ωB97M-V": 3.23}, {"member": "GaF₃", "note": "[surface] + 3 Hhfac → [vacancy] + Ga(hfac)₃ + 3 HF. In r²SCAN+rVV10 the vacancy can heal by 1.1 eV. Its own record lists a doubt.", "r²SCAN+rVV10": 3.16, "HSE06-D3(BJ)": 2.81, "rev-vdW-DF2": 2.54, "ωB97M-V": 2.95}]}, {"quantity": "the energy of the whole removal from the bulk crystal, in eV", "methods_and_checks": ["A model of a step in thermal atomic layer etching. Materials and reagents are varied systematically, so this pair needn't be a known or workable etch. Each value is the energy of its equation's right side less the left, so a large positive one is a very unfavourable step. What isn't in square brackets is a gas. Each gas is the one written molecule, though some would condense or form dimers, as those of Al and Ga do strongly. Plane-wave PAW DFT, with no zero-point terms. Learned potentials proposed the structures, r²SCAN+rVV10 converged them, and any other method is a single point on those. RPBE has no dispersion term, so can put a state that dispersion binds, as it does a large adsorbed molecule, far too high. This sort missed our check against the temperatures at which chlorosilanes and TiCl₄ begin to etch fluoride powders, which tests only an order. Over 17 cases, the energy of an atom's whole removal from one flat face in r²SCAN+rVV10 put 28 of 38 like pairs (74%) in the measured order, where the mark was 75% and chance gives 50%. Those cases rest on seven slabs, and no other ligand or sort of surface was tested. With two or more ligands on the atom, one search alone can miss a far lower form. "], "members": [{"member": "AlF₃", "note": "[Al's share of the crystal] + 3 Hhfac → Al(hfac)₃ + 3 HF.", "r²SCAN+rVV10": 1.88, "HSE06-D3(BJ)": 1.67, "rev-vdW-DF2": 1.61, "RPBE": 1.35, "ωB97M-V": 1.67}, {"member": "CrF₃", "note": "[Cr's share of the crystal] + 3 Hhfac → Cr(hfac)₃ + 3 HF. HSE06-D3(BJ) is less sure here. Its own record lists a doubt.", "r²SCAN+rVV10": 0.91, "HSE06-D3(BJ)": 0.83, "rev-vdW-DF2": 0.46, "RPBE": 0.22, "ωB97M-V": 0.97}, {"member": "FeF₃", "note": "[Fe's share of the crystal] + 3 Hhfac → Fe(hfac)₃ + 3 HF. In r²SCAN+rVV10 another spin of Fe(hfac)₃ lies within 0.3 eV, which the other methods didn't calculate and may prefer. HSE06-D3(BJ) is less sure here. Its own record lists a doubt.", "r²SCAN+rVV10": 1.32, "HSE06-D3(BJ)": 1.14, "rev-vdW-DF2": 1.01, "RPBE": 0.81, "ωB97M-V": 1.28}, {"member": "GaF₃", "note": "[Ga's share of the crystal] + 3 Hhfac → Ga(hfac)₃ + 3 HF. Its own record lists a doubt.", "r²SCAN+rVV10": 1.33, "HSE06-D3(BJ)": 1.11, "rev-vdW-DF2": 1.02, "RPBE": 0.77, "ωB97M-V": 1.15}], "agreement": {"margin": 0.03, "all methods but RPBE": {"on_each_member's_sign": {"agree": 4, "disagree": 0}, "on_each_pair's_order": {"agree": 5, "disagree": 0, "too_close_to_tell": 1}}, "all methods": {"on_each_member's_sign": {"agree": 4, "disagree": 0}, "on_each_pair's_order": {"agree": 5, "disagree": 0, "too_close_to_tell": 1}}, "HSE06-D3(BJ) against r²SCAN+rVV10": {"on_each_member's_sign": {"agree": 4, "disagree": 0}, "on_each_pair's_order": {"agree": 5, "disagree": 0, "too_close_to_tell": 1}, "mean_difference": -0.173, "mean_absolute_difference_as_percent_of_the_mean_size": 12.7, "mean_absolute_difference_in_changes_between_members_as_percent_of_their_mean_size": 15.4}, "rev-vdW-DF2 against r²SCAN+rVV10": {"on_each_member's_sign": {"agree": 4, "disagree": 0}, "on_each_pair's_order": {"agree": 5, "disagree": 0, "too_close_to_tell": 1}, "mean_difference": -0.335, "mean_absolute_difference_as_percent_of_the_mean_size": 24.6, "mean_absolute_difference_in_changes_between_members_as_percent_of_their_mean_size": 18.5}, "ωB97M-V against r²SCAN+rVV10": {"on_each_member's_sign": {"agree": 4, "disagree": 0}, "on_each_pair's_order": {"agree": 5, "disagree": 0, "too_close_to_tell": 1}, "mean_difference": -0.0925, "mean_absolute_difference_as_percent_of_the_mean_size": 9.0, "mean_absolute_difference_in_changes_between_members_as_percent_of_their_mean_size": 32.5}, "RPBE against r²SCAN+rVV10": {"on_each_member's_sign": {"agree": 4, "disagree": 0}, "on_each_pair's_order": {"agree": 5, "disagree": 0, "too_close_to_tell": 1}, "mean_difference": -0.573, "mean_absolute_difference_as_percent_of_the_mean_size": 42.1, "mean_absolute_difference_in_changes_between_members_as_percent_of_their_mean_size": 19.5}}}]}